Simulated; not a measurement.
{"formula": "Nb0.233W0.767B", "space_group": "Cmcm", "property": "random alloy", "of": {"alloy": "Nb1-xWxB", "x": 0.767}, "method": {"name": "r²SCAN on a special quasirandom cell of 60 atoms, at 0 K and without the entropy of mixing", "program": "The DFT code, and icet 4.0 for the arrangement", "known_error": "We have no test on such alloys, and in our tests on eight alloys of two metals, the mixing energy missed the measured or fitted one by 17 meV per atom on average, and by 48 in Cu–Au."}, "notes": ["Neither end member was found to have moments, and the cell was calculated without spin.", "The formation energy is relative to bcc W, bcc Nb and α-rhombohedral B."], "structure": {"cell": {"a": 3.193, "b": 8.529, "c": 3.101}, "sites": [[{"Nb": 0.233, "W": 0.767}, "4c", 0, 0.1448, 0.25], ["B", "4c", 0, 0.4396, 0.25]], "relaxed_in": "r²SCAN", "starting_structure": "one between the relaxed NbB and WB, both begun in the structure of NbB, which is a measured one from the Crystallography Open Database"}, "values": {"mixing_energy_meV_per_atom": -15.7, "interaction_parameter_eV_per_shared_site": -0.175, "formation_energy_eV_per_atom": -0.493, "density_g_per_cm3": 13.64, "volume_Å3_per_atom": 10.56, "volume_above_vegards_law_percent": -0.3}, "ground_state": {"method": "r²SCAN", "program": "dft", "energy_above_hull_meV_per_atom": 5}, "notes_on_the_results": {"notes": ["Among measured and predicted phases the hull is of WB (I4_1/amd) and NbWB2 (Amm2), and lies 21 meV per atom below the end members in this structure, from which the mixing energy is taken.", "The mixing energy takes the end members on the cell's own k-points, and would be −15.5 meV per atom with them on their usual meshes. In our tests on small cells of metals, the k-points left errors of up to 4 meV per atom in the mixing energy.", "The structure is the supercell's average, in NbB's symmetry, and the atoms lie up to 0.04 Å from its sites. A learned potential took the relaxation's first steps, and DFT finished it."]}, "run_times": {"this_property": ["r²SCAN single point, 8 runs (4 atoms): from 4 s (672 k-points, light settings) to 7 s (864 k-points, spin-polarised, light settings) on 4 vCPUs (AMD EPYC), summing to 47 s.", "r²SCAN single point, 3 runs: from 12 s (4 atoms, 2,250 k-points) to 3.5 min (60 atoms, 150 k-points) on 16 vCPUs (AMD EPYC), summing to 3.9 min.", "r²SCAN relaxation, 2 runs (4 atoms, 864 k-points): 9 s (6 steps) and 9 s (5 steps) on 4 vCPUs (AMD EPYC).", "r²SCAN relaxation, 3 runs: from 10 s (4 atoms, 4,400 k-points, 6 steps) to 3.8 min (60 atoms, 80 k-points, 5 steps) on 16 vCPUs (AMD EPYC), summing to 4.2 min.", "r²SCAN single point with band energies, 2 runs (4 atoms): 10 s (972 k-points, bands at 704 k-points) and 10 s (1,080 k-points, bands at 775 k-points) on 4 vCPUs (AMD EPYC).", "The learned potential PET-MAD, first guess at the structure, which DFT may not use (4 atoms): 10 s on 4 vCPUs (Intel Xeon).", "The learned potential PET-MAD, relaxations of the shaken end members, with the choice of their supercell (60 atoms): 21 s on 4 vCPUs (AMD EPYC).", "icet and the learned potential PET-MAD, search for a special quasirandom structure, and its relaxation to start DFT from (60 atoms): 25 s on 4 vCPUs (AMD EPYC).", "Together these used 2.3 vCPU-hours.", "Its runs, timed or not, include those on its pure end members."]}}